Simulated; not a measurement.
{"formula": "AgGaO2", "space_group": "R3m", "property": "Bader charges", "method": {"name": "r²SCAN, with Bader's analysis of the density", "program": "our DFT code", "known_error": "In our tests on over 100 crystals, our DFT code's and VASP's mean charges of an element differed by 0.01 e in the median, and by about 0.3 e at most, in perchlorates, where our DFT code's match a calculation with all the electrons."}, "notes": ["A Bader charge is not an oxidation state: in a salt it's usually smaller, and in an alloy it also counts how the atoms share the space.", "Our own script averages the atoms' charges, and gives any maximum of the density on a bond between two like atoms of a non-metal or metalloid to those atoms.", "The remaining notes are on the crystal's structure and ground state.", "r²SCAN puts Cu's and Ag's filled d levels too high, so such a compound's gap is typically 0.8 to 1.5 eV too narrow, and can close."], "caution": "The crystal's structure or ground state is in some doubt; see the notes after the results.", "structure": {"cell": {"a": 2.959, "c": 18.361}, "sites": [["Ag", "3a", 0, 0, 0], ["Ga", "3a", 0, 0, 0.162], ["O", "3a", 0, 0, 0.4366], ["O", "3a", 0, 0, 0.8821]], "relaxed_in": "r²SCAN", "starting_structure": "a calculated one from the Alexandria database"}, "values": {"mean_charges_e": {"Ag": 0.56, "Ga": 1.97, "O": -1.27}, "mean_basin_volumes_Å3": {"Ag": 16.8, "Ga": 6.9, "O": 11.3}}, "ground_state": {"method": "r²SCAN", "program": "our DFT code", "energy_above_hull_meV_per_atom": 81, "magnetic_order": "none"}, "notes_on_the_results": {"notes": ["The remaining notes are on the crystal's structure and ground state.", "The crystal lies 81 meV per atom above another structure of this formula, one from the Materials Project in space group P6_3/mmc."]}, "run_times": {"this_property": ["Our DFT code, r²SCAN single point with Bader charges (4 atoms, 800 k-points): 8 s on 4 vCPUs (AMD EPYC)."]}}